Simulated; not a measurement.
{"formula": "SrLa4Te5", "space_group": "C2/m", "property": "band gap", "method": {"name": "HSE06, without phonons or spin–orbit coupling", "program": "dft", "known_error": "In our tests HSE06 closed several narrow gaps, of up to 0.3 eV, and an optical one of 0.75 eV. A zero can also be false where the real crystal has a lower symmetry."}, "notes": ["The calculation keeps the crystal's symmetry, so it could miss a gap that needs orbitals or charges to order, or atoms to pair."], "values": {"band_gap_eV": 0.0, "band_gap_with_spin_orbit_eV": null}, "structure": {"cell": {"a": 15.25, "b": 4.578, "c": 11.275, "beta": 119.58}, "sites": [["Sr", "2a", 0, 0, 0], ["La", "4i", 0.1974, 0, 0.791], ["La", "4i", 0.4022, 0, 0.5968], ["Te", "2c", 0, 0, 0.5], ["Te", "4i", 0.1977, 0, 0.3012], ["Te", "4i", 0.3963, 0, 0.098]], "relaxed_in": "r²SCAN+rVV10", "starting_structure": "a guess, made by putting other elements into a known structure and scaling its cell"}, "ground_state": {"method": "r²SCAN+rVV10", "program": "dft", "energy_above_hull_meV_per_atom": 18, "band_gap_eV": 0.0, "band_gap_with_spin_orbit_eV": 0.0, "magnetic_order": "none"}, "notes_on_the_results": {"notes": ["HSE06 with spin–orbit coupling wasn't run, since so plain a metal would have no gap with it either."]}, "run_times": {"this_property": ["HSE06 single point with band energies (10 atoms, 54 k-points, bands at 11 k-points): 57 s on 16 vCPUs (Intel Xeon)."]}}